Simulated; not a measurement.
{"formula": "Ba3ZnFe2O9", "space_group": "P-3m1", "property": "band gap", "method": {"name": "HSE06, without phonons or spin–orbit coupling", "program": "dft", "known_error": "In our tests HSE06 and r²SCAN disagreed on which magnets are half-metals, as on Co₂MnSi and Co₂FeSi, and we have no test of one spin's gap against measurement."}, "notes": ["HSE06 exaggerates a metal's splitting of the spins, and can make a half-metal of one that really has no such gap, or no moments.", "The calculation keeps the crystal's symmetry, so it could miss a gap that needs orbitals or charges to order, or atoms to pair.", "The remaining notes are on the crystal's structure and ground state.", "r²SCAN+U can choose the wrong magnetic order, or give one to a crystal that really has none."], "caution": "Some of these results are doubtful; see the notes after them.", "structure": {"cell": {"a": 5.614, "c": 6.894}, "sites": [["Ba", "1a", 0, 0, 0], ["Ba", "2d", "1/3", "2/3", 0.3326], ["Zn", "1b", 0, 0, 0.5], ["Fe", "2d", "1/3", "2/3", 0.8293], ["O", "3e", 0.5, 0, 0], ["O", "6i", 0.1743, 0.8257, 0.6777]], "relaxed_in": "r²SCAN+U (U = 2.5 eV on Fe)", "starting_structure": "a calculated one from the Alexandria database"}, "values": {"band_gap_eV": 0.0, "gap_of_one_spin_eV": 2.46, "sizes_of_the_largest_moments_within_atomic_spheres_μB": {"Fe": 3.1}}, "ground_state": {"method": "r²SCAN+U", "program": "dft", "energy_above_hull_meV_per_atom": 84, "band_gap_eV": 0.0, "magnetic_order": "ferromagnetic"}, "notes_on_the_results": {"notes": ["It is a half-metal in HSE06: the minority spin has a gap of 2.46 eV, with the Fermi level about 0.1 eV above the gap's lower edge.", "In r²SCAN+U it isn't a half-metal.", "HSE06's run for the gap ends with other moments than the ground state's: the net moment per formula unit goes from 6.64 to 6.00 μB.", "The remaining notes are on the crystal's structure and ground state.", "The crystal comes out as a metal with its U, which suits insulators: a U favours moments, and an order of charges or orbitals that would open a gap can be missed."]}, "run_times": {"this_property": ["HSE06 single point with band energies, 2 runs (15 atoms, 100 k-points, bands at 10 k-points, spin-polarised): 86 s to 1.7 min each on 16 vCPUs (AMD EPYC).", "PBEsol+U single point, 6 runs (15 atoms, 18 k-points, spin-polarised): 8 to 15 s each on 4 vCPUs (AMD EPYC), summing to 70 s.", "PBEsol+U search for the lowest filling of the orbitals (15 atoms, 18 k-points, spin-polarised, light settings): 74 s on 4 vCPUs (AMD EPYC).", "Together these used 59 vCPU-minutes."]}}